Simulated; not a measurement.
{"formula": "MgAgIn14", "space_group": "P4/mmm", "property": "electric field gradients and quadrupole couplings", "method": {"name": "r²SCAN", "program": "dft", "known_error": "In our tests on 74 crystals, 83 quadrupole couplings of various elements lay typically 10% from the measured ones, and within 25% four times in five, though small ones can be far off."}, "notes": ["Spin–orbit coupling is left out, which can move the gradients at and beside In. In our tests it moved some heavy elements' by next to nothing, and Bi's in Bi₂Se₃ by over half."], "caution": "Some of these results are doubtful; see the notes after them.", "structure": {"cell": {"a": 6.581, "c": 9.258}, "sites": [["Mg", "1a", 0, 0, 0], ["Ag", "1c", 0.5, 0.5, 0], ["In", "1b", 0, 0, 0.5], ["In", "1d", 0.5, 0.5, 0.5], ["In", "2e", 0, 0.5, 0.5], ["In", "2f", 0, 0.5, 0], ["In", "8r", 0.2528, 0.2528, 0.2393]], "relaxed_in": "r²SCAN", "starting_structure": "a calculated one from the Alexandria database"}, "values": {"sites": null}, "ground_state": {"method": "r²SCAN", "program": "dft", "energy_above_hull_meV_per_atom": 28, "magnetic_order": "none"}, "notes_on_the_results": {"notes": ["The gradients are for atoms at rest. Vzz is the tensor's principal value of largest size, in 10²¹ V/m², and η its asymmetry. C_Q is the size of eQVzz/h, for ¹¹⁵In, which has spin 9/2 and Q = +772 mb (Stone, IAEA, INDC(NDS)-0833, 2021). A site's number counts its element's sites in the structure's order. None is given as a value, since a gradient at In didn't settle.", "At In1, Vzz = +2.37 along c and η = 0, so ¹¹⁵In has C_Q = 44.3 MHz and its highest NQR line at 7.38 MHz. A coarser mesh of k-points changes it by 10%.", "At In2, Vzz = +0.61 along c and η = 0, so ¹¹⁵In has C_Q = 11.4 MHz and its highest NQR line at 1.89 MHz.", "The gradient at In3 didn't settle, since its Vzz of about −0.79 changes by 0.57 on a coarser mesh of k-points.", "At In4, Vzz = −3.78 at right angles to c (towards a neighbouring Mg) and η = 0.21, so ¹¹⁵In has C_Q = 70.5 MHz and its highest NQR line at 11.7 MHz. A coarser mesh of k-points changes it by 6%.", "The gradient at In5 didn't settle, since its Vzz of about −1.67 changes by 0.45 on a coarser mesh of k-points.", "By Löwdin's projections, In1's p orbital along the axis of Vzz holds 0.54 electrons, and the two across it 0.56 each on average; In2's p orbital along the axis of Vzz holds 0.54 electrons, and the two across it 0.56 each on average; In4's p orbital along the axis of Vzz holds 0.77 electrons, and the two across it 0.64 each on average. These counts move charge from anions to cations, so they compare only between sites with like neighbours, and to about 0.03 electron. In our tests an imbalance of under 0.2 electron followed the gradient poorly.", "Vzz at other sites: Mg +0.02, Ag −0.39. Vzz at Ag is unsure, since it changes much with the k-points.", "At another element's site that isn't called unsure, a coarser mesh of k-points may change the gradient by up to a quarter, or by 0.04 × 10²¹ V/m² where it is small."]}, "run_times": {"this_property": ["r²SCAN single point with electric field gradients (16 atoms, 490 k-points): 11 s on 16 vCPUs (AMD EPYC).", "r²SCAN single point with electric field gradients (16 atoms, 216 k-points): 25 s on 4 vCPUs (AMD EPYC).", "r²SCAN single point (16 atoms, 500 k-points): 23 s on 16 vCPUs (AMD EPYC).", "Together these used 11 vCPU-minutes."]}}